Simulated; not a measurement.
{"formula": "Mg2SnGeP4", "space_group": "I-4", "property": "core-level binding energy in X-ray photoemission", "of": {"line": "Mg 2p3/2"}, "method": {"name": "HSE06 without the valence electrons' spin–orbit coupling, with a core electron taken out of one atom in a supercell of 64 atoms, and the valence electrons relaxed (ΔSCF)", "program": "dft", "known_error": "In our tests without moments, this calculation in HSE06 missed 25 measured lines of B to Ti by 0.45 eV on average, mostly on the low side."}, "notes": ["The hole leaves the supercell charged. The DFT code adds 0.22 eV for its periodic images, with the electrons' permittivity of 8.1 to 8.7 that it gives in r²SCAN.", "Counted from the valence band's top, an energy tells as much of that top as of the atom's charge, and a spectrum that is counted from the Fermi level would lie higher.", "The sites of Mg are numbered as the structure lists them, and a value without a site is the mean over its atoms.", "The energies are the calculation's own, with no measured line to set their scale. In the supercell, the DFT code's search for a lower state of the electrons was off. Satellites, vibrations and surfaces are left out.", "The remaining notes are on the crystal's structure and ground state.", "The gap in r²SCAN is typically 20 to 30% too narrow, by our tests."], "structure": {"cell": {"a": 5.827, "c": 11.085}, "sites": [["Mg", "2a", 0, 0, 0], ["Mg", "2c", 0, 0.5, 0.25], ["Sn", "2b", 0, 0, 0.5], ["Ge", "2d", 0, 0.5, 0.75], ["P", "8g", 0.2329, 0.2652, 0.6309]], "relaxed_in": "r²SCAN", "starting_structure": "a calculated one from the Open Quantum Materials Database"}, "values": {"binding_energy_from_the_valence_band_top_eV": 48.85, "binding_energy_from_the_valence_band_top_by_site_eV": {"Mg1": 48.76, "Mg2": 48.94}, "counted_from": "the valence band's top"}, "ground_state": {"method": "r²SCAN", "program": "dft", "energy_above_hull_meV_per_atom": 7, "magnetic_order": "none"}, "notes_on_the_results": {"notes": ["The same calculation in plain r²SCAN gives a mean of 50.47 eV. Part of that difference is the core's own, and alike in all of the element's crystals."]}, "run_times": {"this_property": ["HSE06 single point (8 atoms, 72 k-points): 17 s on 16 vCPUs (AMD EPYC).", "r²SCAN DFPT permittivity and Born charges with their ground state (8 atoms, 5×5×5 k-mesh, further k-points of its own for the field's response): 25 s on 16 vCPUs (AMD EPYC).", "pydefect, image-charge correction: 2 s on 4 vCPUs (AMD EPYC).", "HSE06 ΔSCF core-level binding energy from a ground state and a spin-polarised core-hole run, 2 runs (64 atoms, 9 k-points): 27 to 38 min each on 32 vCPUs (Intel Xeon).", "r²SCAN single point (8 atoms, 72 k-points): 7 s on 4 vCPUs (AMD EPYC).", "r²SCAN ΔSCF core-level binding energy from a ground state and a spin-polarised core-hole run, 2 runs (64 atoms, 9 k-points): 94 s to 1.7 min each on 16 vCPUs (AMD EPYC).", "Together these used 36 vCPU-hours."]}}